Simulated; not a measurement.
{"formula": "GdB12H12", "space_group": "Cc", "property": "magnetic moments under pressure", "method": {"name": "r²SCAN, from cells of slightly less and more volume with the shape and atoms relaxed, at 0 K", "program": "dft", "known_error": "In our tests of r²SCAN on three strongly magnetic metals, the net moment's fall with pressure was within 12% of the measured one in two of them, but three times too small in YFe₂, and in 29 crystals whose d ln m/d ln V was 1 or more, another meta-GGA found no magnetic order in half, and typically differed by a factor of two in the rest."}, "notes": ["The remaining notes are on the crystal's structure and ground state.", "r²SCAN can choose the wrong magnetic order in a metal."], "caution": "Some of these results are doubtful; see the notes after them.", "structure": {"cell": {"a": 7.071, "b": 11.736, "c": 11.045, "beta": 91.98}, "sites": [["Gd", "4a", 0, 0.1676, 0], ["B", "4a", 0.0313, 0.0891, 0.4935], ["B", "4a", 0.0523, 0.0344, 0.3459], ["B", "4a", 0.0968, 0.2353, 0.4929], ["B", "4a", 0.1338, 0.145, 0.2535], ["B", "4a", 0.1631, 0.2684, 0.3437], ["B", "4a", 0.2221, 0.1345, 0.4055], ["B", "4a", 0.2678, 0.2904, 0.8367], ["B", "4a", 0.3261, 0.4277, 0.898], ["B", "4a", 0.3528, 0.3038, 0.9867], ["B", "4a", 0.389, 0.3911, 0.749], ["B", "4a", 0.4357, 0.19, 0.896], ["B", "4a", 0.4594, 0.2455, 0.7478], ["H", "4a", 0.0608, 0.0313, 0.5815], ["H", "4a", 0.0934, 0.0625, 0.8239], ["H", "4a", 0.1071, 0.2643, 0.8094], ["H", "4a", 0.1588, 0.2798, 0.5821], ["H", "4a", 0.2075, 0.4963, 0.9193], ["H", "4a", 0.2329, 0.1247, 0.1693], ["H", "4a", 0.2546, 0.2903, 0.0723], ["H", "4a", 0.2829, 0.3371, 0.3201], ["H", "4a", 0.315, 0.4357, 0.6616], ["H", "4a", 0.3828, 0.1094, 0.4315], ["H", "4a", 0.4017, 0.0926, 0.9132], ["H", "4a", 0.434, 0.1869, 0.6594]], "relaxed_in": "r²SCAN", "starting_structure": "a guess, made by putting other elements into another crystal's structure, and relaxing or resizing it with learned potentials"}, "values": {"log_moment_slope_with_log_volume": 0.19, "hydrostatic_bulk_modulus_GPa": 23.8}, "ground_state": {"method": "r²SCAN", "program": "dft", "energy_above_hull_meV_per_atom": 0, "magnetic_order": "ferromagnetic"}, "notes_on_the_results": {"notes": ["With 2% less and more volume (steps of 0.02 in ln V), and the shape and atoms relaxed, in the same magnetic order, the pressure changes by +0.51 and −0.44 GPa, which is a bulk modulus of 23.8 GPa. Each 1% of volume changes a by 0.39%, b by 0.38% and c by 0.23%, and the angles too.", "The integral of the spin density's size, which is 0.30 μB per atom, changes by −0.28% when squeezed and by +0.46% when stretched, so d ln m/d ln V is 0.19. The net moment changes by −0.020 and +0.033 μB per formula unit.", "Its elastic constants didn't settle whether the structure is mechanically stable, and these results are for it with its symmetry kept.", "The remaining notes are on the crystal's structure and ground state.", "The crystal's relaxation began in space group P31c with 50 atoms in the primitive cell, and didn't keep that symmetry.", "The ground state's Fermi level lies about 0.2 eV above a gap of about 5.0 eV, with 2 electrons between them for every 50 atoms. A functional without exact exchange, or a high symmetry, can spread out a carrier that the real crystal traps."]}, "run_times": {"this_property": ["r²SCAN relaxation in a fixed cell, 7 runs (100 atoms, 108 k-points, spin-polarised): from 5.8 min to 34 min (both of those: 6 steps) on 16 vCPUs, summing to 1.7 h."]}}